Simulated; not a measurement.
{"formula": "InNF", "space_group": "C2/m", "property": "point defect", "of": {"defect": "N vacancy"}, "method": {"name": "r²SCAN+rVV10 supercell at one k-point, searched from several starting structures in PBEsol, corrected for its size, and set against HSE06's band edges", "program": "VASP 6.6.1, with our DFT code for the band edges and the permittivity, and pydefect 0.10.1 for the correction", "known_error": "Seven anion vacancies' levels were 0.6 eV from measured ones on average; formation energies were 0.5 eV off for Schottky and Frenkel pairs, nearly all in halides, and a like calculation of neutral oxygen vacancies was 0.8 eV off."}, "notes": ["The remaining notes are on the crystal's structure and ground state.", "The gap in r²SCAN+rVV10 is typically 20 to 30% too narrow, by our tests."], "caution": "Some of these results are doubtful; see the notes after them.", "structure": {"cell": {"a": 5.282, "b": 4.841, "c": 9.997, "beta": 102.45}, "sites": [["In", "4i", 0.1299, 0, 0.3362], ["N", "4g", 0, 0.3869, 0], ["F", "4i", 0.2563, 0, 0.5692]], "relaxed_in": "r²SCAN+rVV10", "starting_structure": "a calculated one from the Alexandria database"}, "values": {"stable_charges": null, "transition_levels": null, "formation_energy_with_fermi_level_at_valence_band_top_eV": null, "formation_energy_with_fermi_level_in_mid_gap_eV": null}, "ground_state": {"method": "r²SCAN+rVV10", "program": "our DFT code", "energy_above_hull_meV_per_atom": 143, "magnetic_order": "none"}, "notes_on_the_results": {"notes": ["The perfect crystal gains by a distortion that a defect or a carrier set off in another calculation, so it is probably unstable at 0 K, and these numbers are for the undistorted form.", "Charges from +3 to −1 were calculated, in a supercell of 48 atoms whose images lie 10.3 Å apart. There, at one mean-value k-point, away from Γ, VASP relaxed three defect structures with PBEsol, and then, with r²SCAN+rVV10, the best at each charge that the defect held. A relaxation stops, often at its first step in the second functional, once it is predicted to gain under 4 meV more in the first or 8 meV in the second, and that gain is counted. One that runs out of steps may have up to 50 meV left. The size correction (after Kumagai and Oba) uses a static permittivity taken as 4 to over 200 by axis. In our DFT code's perturbation theory with r²SCAN a polar vibration is imaginary, at 36i cm⁻¹, so the crystal has no static permittivity of its own, and that vibration is taken as real and very soft.", "The band edges are HSE06's, by our DFT code, 2.2 eV apart. Aligned by the mean electrostatic potential, HSE06's valence-band top lies 0.09 eV below r²SCAN+rVV10's, and its conduction-band bottom 0.29 eV above r²SCAN+rVV10's, whose gap is 1.85 eV with the supercell's settings. Unless it is said below, a deep level stays put while those edges move, so its depth changes by that edge's shift.", "The defect's levels aren't settled, since at a charge of +3 and −1 a run didn't finish or didn't settle, and at a charge of +1 the whole cell rearranged.", "These further numbers aren't settled. A state at a charge of +1 isn't counted, since the whole cell rearranged. r²SCAN+rVV10 has only that state, and so no level. The formation energy in mid-gap is then 1.44 eV, under the conditions of growth that favour the defect most."]}, "run_times": {"this_property": ["Our DFT code, r²SCAN single point, 2 runs (6 atoms): 4 s (98 k-points) and 7 s (288 k-points) on 4 vCPUs (AMD EPYC).", "Our DFT code, r²SCAN single point with band energies, 3 runs (6 atoms): from 4 s (98 k-points, bands at 39 k-points) to 8 s (147 k-points, bands at 4 k-points) on 4 vCPUs, summing to 20 s.", "Our DFT code, HSE06 single point with band energies (6 atoms, 98 k-points, bands at 5 k-points): 47 s on 16 vCPUs (AMD EPYC).", "Our DFT code, r²SCAN DFPT Γ-point phonons, permittivity and Born charges with their ground state (6 atoms, 120 k-points, further k-points of its own for the field's response): 26 s on 16 vCPUs (Intel Xeon).", "pydefect, finite-size charge corrections, 5 runs: 3 to 10 s each on 4 vCPUs, summing to 35 s.", "Its runs, timed or not, include those on the perfect crystal, and any on an element, but not those behind its hull of competing phases."]}}